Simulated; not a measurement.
{"property": "core-level binding energies and their shifts (XPS)", "surface": "amorphous HfO₂ with 6.7 OH per nm²", "species": "HfCp(NMe2)3 ((cyclopentadienyl)tris(dimethylamido)hafnium), adsorbed whole. Its Hf is bonded to 1 O of the surface; 1 of its N is bonded to 1 Hf of the surface. It accepts 1 hydrogen bond. Within the slab 1 Hf–O bond opened and 2 Hf–O bonds formed.", "structure_from": "r²SCAN+rVV10 in our DFT code relaxed it, after a search with a learned potential. It's the lowest structure found in which the adsorbate stays whole, but the search also met a lower product of a reaction. In that functional it lies at -1.63 eV from the clean slab and the free adsorbate.", "series": ["Core levels after adsorption of compounds of Hf on amorphous HfO₂ with 6.7 OH per nm², changing the ligands", "Core levels after adsorption of HfCp(NMe2)3 on hydroxylated amorphous oxides, changing the oxide", "Core levels after adsorption of HfCp(NMe2)3 on hydroxylated HfO₂, changing its form and face"], "slab": "The slab was cut from a glass that the learned potential PET-MAD-S 1.6 quenched from the melt, and that r²SCAN+rVV10 relaxed to zero stress. Its lower part is held, and carries three split water molecules. That potential placed the water, and annealed the slab, and r²SCAN+rVV10 then chose among several forms. Here its cell has 63 O, 29 Hf, 37 H, 11 C and 3 N in all, on 1.19 nm², which makes 0.84 of the added species per nm². This is one patch of 1.2 nm² of one glass, whose sites differ from each other and from other patches'.", "definition": "A binding energy is the energy that takes one electron out of that atom's core shell, with the other electrons relaxed and the nuclei held, as in the main line of an X-ray photoelectron spectrum (XPS). It counts from the clean face's vacuum level, with the substrate's own lines held where they are on the clean face, as spectra are aligned in practice. A measured spectrum counts from the sample's Fermi level, and so lies several eV lower, so it's the distances between the lines here, the substrate's included, that compare with one. A shift is this line less the other, so that a positive one is a higher binding energy. Its initial-state part is the change in the depth of the shell's Kohn–Sham level without a hole, and its final-state part is the rest, which is negative where the hole is better screened. Satellites, multiplets and vibrations are left out.", "method": "Plane-wave PAW DFT in VASP 6.6.1, in r²SCAN, HSE06 and PBEsol, all on that one structure, with a cutoff of 450 eV, real-space projectors, Gaussian smearing of 0.05 eV, the Γ point, and the Coulomb kernel cut off across the vacuum. The PAW files are O, Hf_sv_GW, H, C and N_GW. Each energy is the difference of two self-consistent total energies, with and without the hole (ΔSCF). The hole is spherical and has no spin, and the rest of the core is frozen. The runs have no spin. The electron leaves the slab. Our own classical correction turns the thin slab, with a hole in every cell, into a thick solid with one hole. It treats the hole as a charge in a layered dielectric (after Komsa and Pasquarello, Phys. Rev. Lett. 110, 095505, 2013), whose permittivity is the slab's own answer to a field in r²SCAN. With a hole the bands' fillings are held, with few or no empty bands, so VASP's warnings of too few bands and of their order are expected. The energy is minimised until a step gains under 3 meV, or for at most 16 steps (twice, if those still gain over 30), in PBEsol from the ground state's orbitals, and then in each other functional from the last one's. That aims at the state which grows out of the ground state, though where the hole pulls an empty level down, electrons can drift into it. Charges are Bader's, from critic2, and count the hole's own. They're only a rough guide to a shift, since a hole makes its atom's basin swell, and the border between two atoms of one element moves easily. So a species' gain of Bader electrons overstates what the hole draws from the slab, most of all where its atom is bonded to the surface. A bond here is a distance within about 0.4 Å of the sum of two covalent radii.", "scale": "The calculation gives only differences, so each functional is made to match one measured line of each element, which no shift depends on: Hf 4f7/2 at 14.2 eV from the Fermi level in hafnium (as given by the X-Ray Data Booklet), with HSE06 made to match r²SCAN on HfCl4 gas instead; N 1s at 405.52 eV in NH3 gas (as given by Jana and Herbert, 2023); C 1s at 290.84 eV in CH4 gas (as given by Wang and Chong, 2025); O 1s at 539.9 eV in H2O gas (as given by Ozaki et al., 2016). ", "known_errors": "Our lab check was on OH, water and small molecules on oxides, half of them on TiO₂. r²SCAN missed 14 measured shifts between two lines of one element in one sample by 0.30 eV on average, or 11% of their mean size (HSE06 by 0.31 eV and PBEsol by 0.29 eV), and by 1.1 at most, and had the right sign in 14 of the 14 of 0.2 eV or more. It missed 4 distances between lines of unlike elements by 0.34 eV on average, or 0.16% (HSE06 by 0.26 eV and PBEsol by 0.53 eV), and by 0.5 at most. That met our own marks. It had no case like this one, with such a species on this sort of substrate, so these values' errors may be larger. A transition metal's own line in a compound is less sure: r²SCAN missed 6 measured shifts of Ti, Cr, Fe and Co between gases by 0.45 eV on average, or 18% (HSE06 by 0.30 eV). The scale of Hf is set in a metallic crystal, and carries over to other materials less well. On such scales r²SCAN's binding energies of gases were off from measurements by -0.1 to +0.1 eV for Sn, -1.2 to -0.3 eV for Ti, -1.1 to -0.3 eV for Cr, +0.3 to +0.4 eV for Fe and +0.2 to +0.9 eV for Co (at most 0.3%), and no other element was tested. A distance between such a line and another element's has that error too, and shifts between like compounds should be surer. On the molecules by which we chose the PAW files, r²SCAN's shifts differed on average from those of all-electron PySCF, whose whole core relaxes, by 0.04 eV for Hf (2%; 3 molecules; 0.25 eV in the final-state part alone), 0.04 eV for N (1%; 8 molecules; 0.02 eV in the final-state part alone), 0.05 eV for C (1%; 10 molecules; 0.03 eV in the final-state part alone) and 0.03 eV for O (2%; 8 molecules; 0.05 eV in the final-state part alone). In tests on a few insulators and semiconductors, a line moved by 0.03 eV on average and 0.16 at most with the holes twice as far apart, at the same coverage (21 holes, in PBEsol); by 0.03 eV on average and 0.10 at most with a thicker slab (9 holes, in PBEsol); by 0.01 eV on average and 0.08 at most with a finer k-mesh (15 holes, in PBEsol); by 0.03 eV on average and 0.13 at most with a cutoff of 600 eV and exact projectors (9 holes, in r²SCAN). Between our thin slabs of one compound, the distance of the substrate's own lines from each other varies by up to about 0.4 eV (0.7 in SrTiO₃). No shift of a surface species from a free molecule was checked against measurements, and such a one also has the error of the face's vacuum level. The lines are for this coverage, and include the field of the species in the other cells. In three PBEsol tests outside metals, a quarter of the coverage moved a line by 0.14 to 0.37 eV, or 14 to 27% of the species' change to the vacuum level. A line also depends on its structure: bonds 0.02 Å shorter moved one molecule's Hf 4f by 0.22 eV.", "not_calculated": "The lines of 1 further sort of atom in or beside the species.", "substrate": {"about": "Its own lines are of a hole on one atom near the clean slab's middle, which is only 6 Å under its outermost atoms, moved by their initial-state shifts to the mean of that element's atoms there.", "binding_energy_eV": {"Hf 4f7/2": {"r²SCAN": 20.53, "HSE06": 20.5, "PBEsol": 20.19}, "O 1s": {"r²SCAN": 534.35, "HSE06": 534.35, "PBEsol": 534.51}}, "standard_deviation_of_those_atoms'_levels_in_r²SCAN_eV": {"Hf": 0.2, "O": 0.3}, "electronic_permittivity_in_the_slab's_middle_in_r²SCAN": 4.4, "change_of_the_vacuum_level_from_the_clean_face's_in_r²SCAN_eV": -0.22}, "lines": [{"line": "Hf 4f7/2", "atom": "Hf1", "which_is": "Hf in HfCp(NMe2)3, bonded to 3 N and 5 C, and to O of the surface", "atoms_like_it_with_itself": 1, "bond_lengths_ang": {"N": [2.08, 2.1, 2.3], "C": [2.55, 2.56, 2.58, 2.62, 2.62], "surface O": [2.14]}, "height_over_the_clean_face's_outermost_heavy_atom_ang": 1.9, "binding_energy_eV": {"r²SCAN": 20.61, "HSE06": 20.62, "PBEsol": 20.25}, "shifts": [{"from": "the substrate's own line", "eV": {"r²SCAN": 0.08, "HSE06": 0.12, "PBEsol": 0.06}, "initial-state_part_in_r²SCAN_eV": 0.17, "final-state_part_in_r²SCAN_eV": -0.09}, {"from": "free HfCp(NMe2)3's Hf bonded to 3 N and 5 C", "eV": {"r²SCAN": 0.17, "HSE06": 0.23, "PBEsol": 0.08}, "initial-state_part_in_r²SCAN_eV": 0.99, "final-state_part_in_r²SCAN_eV": -0.82}], "in_r²SCAN": {"bader_charge_without_and_with_the_hole_e": [2.38, 2.34], "species'_gain_of_bader_electrons_with_the_hole": 0.19, "correction_for_the_hole's_images_already_included_eV": 3.27}}, {"line": "N 1s", "atom": "N2", "which_is": "N in HfCp(NMe2)3, bonded to 2 C and Hf, and to Hf of the surface", "atoms_like_it_with_itself": 1, "bond_lengths_ang": {"C": [1.47, 1.48], "Hf": [2.3], "surface Hf": [2.33]}, "height_over_the_clean_face's_outermost_heavy_atom_ang": 0.8, "binding_energy_eV": {"r²SCAN": 402.74, "HSE06": 402.86, "PBEsol": 402.86}, "shifts": [{"from": "free HfCp(NMe2)3's N bonded to 2 C and Hf (the mean of 3 such atoms, at 402.88 eV in r²SCAN, which lie from 402.71 to 402.98)", "eV": {"HSE06": -0.01, "PBEsol": -0.21}, "initial-state_part_in_r²SCAN_eV": 0.74, "final-state_part_in_r²SCAN_eV": -0.87}], "in_r²SCAN": {"bader_charge_without_and_with_the_hole_e": [-1.26, -1.19], "species'_gain_of_bader_electrons_with_the_hole": 0.16, "correction_for_the_hole's_images_already_included_eV": 3.15}}, {"line": "C 1s", "atom": "C3", "which_is": "C in HfCp(NMe2)3, bonded to 3 H and N", "atoms_like_it_with_itself": 6, "bond_lengths_ang": {"H": [1.09, 1.1, 1.1], "N": [1.45]}, "height_over_the_clean_face's_outermost_heavy_atom_ang": 4.2, "binding_energy_eV": {"r²SCAN": 290.18, "HSE06": 290.24, "PBEsol": 290.14}, "shifts": [{"from": "free HfCp(NMe2)3's C bonded to 3 H and N", "eV": {"r²SCAN": -0.57, "HSE06": -0.53, "PBEsol": -0.59}, "initial-state_part_in_r²SCAN_eV": 0.22, "final-state_part_in_r²SCAN_eV": -0.79}], "in_r²SCAN": {"bader_charge_without_and_with_the_hole_e": [0.41, -0.76], "species'_gain_of_bader_electrons_with_the_hole": 0.12, "range_of_the_like_atoms'_initial-state_shifts_from_this_one_eV": [-0.07, 0.45], "correction_for_the_hole's_images_already_included_eV": 3.44}}, {"line": "N 1s", "atom": "N4", "which_is": "N in HfCp(NMe2)3, bonded to 2 C and Hf", "atoms_like_it_with_itself": 1, "bond_lengths_ang": {"C": [1.44, 1.45], "Hf": [2.1]}, "height_over_the_clean_face's_outermost_heavy_atom_ang": 3.3, "binding_energy_eV": {"r²SCAN": 402.19, "HSE06": 402.26, "PBEsol": 402.36}, "shifts": [{"from": "free HfCp(NMe2)3's N bonded to 2 C and Hf (the mean of 3 such atoms, at 402.88 eV in r²SCAN, which lie from 402.71 to 402.98)", "eV": {"r²SCAN": -0.68, "HSE06": -0.62, "PBEsol": -0.72}, "initial-state_part_in_r²SCAN_eV": 0.09, "final-state_part_in_r²SCAN_eV": -0.77}], "in_r²SCAN": {"bader_charge_without_and_with_the_hole_e": [-1.31, -1.2], "correction_for_the_hole's_images_already_included_eV": 3.36}}, {"line": "N 1s", "atom": "N5", "which_is": "N in HfCp(NMe2)3, bonded to 2 C and Hf", "atoms_like_it_with_itself": 1, "bond_lengths_ang": {"C": [1.46, 1.46], "Hf": [2.08]}, "hydrogen_bonds": ["accepted from O, 1.78 Å from the H"], "height_over_the_clean_face's_outermost_heavy_atom_ang": 1.1, "binding_energy_eV": {"r²SCAN": 402.58, "HSE06": 402.64, "PBEsol": 402.75}, "shifts": [{"from": "free HfCp(NMe2)3's N bonded to 2 C and Hf (the mean of 3 such atoms, at 402.88 eV in r²SCAN, which lie from 402.71 to 402.98)", "eV": {"HSE06": -0.23, "PBEsol": -0.33}, "initial-state_part_in_r²SCAN_eV": 0.64, "final-state_part_in_r²SCAN_eV": -0.93}], "in_r²SCAN": {"bader_charge_without_and_with_the_hole_e": [-1.27, -1.2], "correction_for_the_hole's_images_already_included_eV": 3.19}}, {"line": "C 1s", "atom": "C6", "which_is": "C in HfCp(NMe2)3, bonded to H, 2 C and Hf", "atoms_like_it_with_itself": 5, "bond_lengths_ang": {"H": [1.08], "C": [1.41, 1.42], "Hf": [2.58]}, "height_over_the_clean_face's_outermost_heavy_atom_ang": 3.5, "binding_energy_eV": {"r²SCAN": 289.26, "HSE06": 289.4, "PBEsol": 289.28}, "shifts": [{"from": "free HfCp(NMe2)3's C bonded to H, 2 C and Hf", "eV": {"r²SCAN": -0.67, "HSE06": -0.63, "PBEsol": -0.71}, "initial-state_part_in_r²SCAN_eV": 0.09, "final-state_part_in_r²SCAN_eV": -0.76}], "in_r²SCAN": {"bader_charge_without_and_with_the_hole_e": [-0.22, -1.28], "species'_gain_of_bader_electrons_with_the_hole": 0.11, "range_of_the_like_atoms'_initial-state_shifts_from_this_one_eV": [-0.06, 0.04], "correction_for_the_hole's_images_already_included_eV": 3.35}}, {"line": "Hf 4f7/2", "atom": "Hf7", "which_is": "surface Hf bonded to 6 O, and to N of the species", "atoms_like_it_with_itself": 1, "bond_lengths_ang": {"O": [2.05, 2.08, 2.12, 2.15, 2.17, 2.29], "species N": [2.33]}, "height_over_the_clean_face's_outermost_heavy_atom_ang": -1.4, "binding_energy_eV": {"r²SCAN": 21.03, "HSE06": 21.07, "PBEsol": 20.62}, "shifts": [{"from": "the substrate's own line", "eV": {"r²SCAN": 0.5, "HSE06": 0.57, "PBEsol": 0.43}, "initial-state_part_in_r²SCAN_eV": 0.41, "final-state_part_in_r²SCAN_eV": 0.09}], "in_r²SCAN": {"bader_charge_without_and_with_the_hole_e": [2.65, 2.77], "correction_for_the_hole's_images_already_included_eV": 2.97}}, {"line": "O 1s", "atom": "O8", "which_is": "surface O bonded to H and Hf, and to Hf of the species", "atoms_like_it_with_itself": 1, "bond_lengths_ang": {"H": [1.0], "Hf": [2.08], "species Hf": [2.14]}, "hydrogen_bonds": ["donated to O, 1.59 Å from the H"], "height_over_the_clean_face's_outermost_heavy_atom_ang": 0.0, "binding_energy_eV": {"r²SCAN": 535.5, "HSE06": 535.52, "PBEsol": 535.53}, "shifts": [{"from": "the substrate's own line", "eV": {"r²SCAN": 1.15, "HSE06": 1.17, "PBEsol": 1.01}, "initial-state_part_in_r²SCAN_eV": 0.45, "final-state_part_in_r²SCAN_eV": 0.7}], "in_r²SCAN": {"bader_charge_without_and_with_the_hole_e": [-1.33, null], "correction_for_the_hole's_images_already_included_eV": 3.09}}, {"line": "O 1s", "atom": "O9", "which_is": "surface O bonded to 3 Hf", "atoms_like_it_with_itself": 1, "bond_lengths_ang": {"Hf": [1.98, 2.07, 2.17]}, "height_over_the_clean_face's_outermost_heavy_atom_ang": -3.9, "binding_energy_eV": {"r²SCAN": 534.27, "HSE06": 534.27, "PBEsol": 534.41}, "shifts": [{"from": "the substrate's own line", "eV": {"r²SCAN": -0.08, "HSE06": -0.08, "PBEsol": -0.1}, "initial-state_part_in_r²SCAN_eV": -0.14, "final-state_part_in_r²SCAN_eV": 0.06}], "in_r²SCAN": {"bader_charge_without_and_with_the_hole_e": [-1.27, -0.78], "correction_for_the_hole's_images_already_included_eV": 2.74}}, {"line": "Hf 4f7/2", "atom": "Hf10", "which_is": "surface Hf bonded to 7 O", "atoms_like_it_with_itself": 1, "bond_lengths_ang": {"O": "1.98 to 2.52"}, "height_over_the_clean_face's_outermost_heavy_atom_ang": -2.6, "binding_energy_eV": {"r²SCAN": 21.07, "HSE06": 21.11, "PBEsol": 20.67}, "shifts": [{"from": "the substrate's own line", "eV": {"r²SCAN": 0.55, "HSE06": 0.62, "PBEsol": 0.48}, "initial-state_part_in_r²SCAN_eV": 0.43, "final-state_part_in_r²SCAN_eV": 0.12}], "in_r²SCAN": {"bader_charge_without_and_with_the_hole_e": [2.65, 2.8], "correction_for_the_hole's_images_already_included_eV": 2.78}}], "agreement_of_the_functionals": {"shifts_whose_sign_they_agree_on": 7, "shifts_whose_sign_they_disagree_on": 0, "other_shifts_within_0.1_eV_of_zero_in_one_or_more": 4, "their_mean_span": "0.11 eV, or 25% of the shifts' mean size"}, "clean_face's_top_atoms'_binding_energies_in_r²SCAN_eV": ["O bonded to H and 2 Hf, 2.6 Å deep: 535.39", "O bonded to H and 2 Hf, 1.3 Å deep: 536.52", "Hf bonded to 6 O, 3.3 Å deep: 20.79", "O bonded to H and Hf, 1.5 Å deep: 535.20", "Hf bonded to 7 O, 3.3 Å deep: 20.74", "O bonded to 3 Hf, 3.4 Å deep: 534.43", "O bonded to 4 Hf, 3.5 Å deep: 533.94", "O bonded to 4 Hf, 3.2 Å deep: 534.44"], "structure": {"about": "In Å, with z along the outward normal. The atoms with lines are numbered, and the rest of the species and the slab's nearest atoms follow.", "cell_ang": [[11.045, 0.0, 0.0], [-0.301, 10.819, 0.0], [0.0, 0.0, 28.0]], "atoms": ["Hf1 0.00 0.00 0.00", "N2 -1.04 -1.72 -1.11", "C3 -1.71 0.88 2.28", "N4 -1.54 -0.27 1.40", "N5 -0.81 1.73 -0.82", "C6 1.53 1.37 1.57", "Hf7 -0.26 -1.38 -3.28", "O8 0.92 -0.38 -1.89", "O9 -0.59 -3.59 -5.80", "Hf10 0.30 -4.76 -4.46", "C 1.93 -0.88 1.43", "C 2.58 -0.25 0.34", "C 2.32 1.13 0.42", "C 1.30 0.13 2.20", "H 1.94 -1.93 1.65", "H 3.14 -0.74 -0.44", "H 2.66 1.88 -0.28", "H 1.17 2.33 1.90", "H 0.73 -0.03 3.10", "C -2.51 -1.82 -1.12", "C -0.40 -2.91 -0.51", "H -2.92 -1.52 -2.09", "H -2.85 -2.84 -0.90", "H -2.97 -1.16 -0.37", "H -0.63 -3.03 0.56", "H -0.70 -3.85 -1.00", "H 0.68 -2.84 -0.62", "C -2.08 2.36 -0.51", "C 0.09 2.70 -1.45", "H -2.76 1.64 -0.06", "H -1.97 3.21 0.18", "H -2.55 2.74 -1.43", "H 0.40 3.48 -0.75", "H 0.98 2.20 -1.84", "H -0.42 3.18 -2.29", "C -2.27 -1.36 1.98", "H -1.38 0.67 3.31", "H -1.14 1.75 1.93", "H -2.76 1.19 2.33", "H -2.21 -2.27 1.39", "H -3.34 -1.12 2.10", "H -1.90 -1.60 2.99", "H 1.72 0.12 -2.23", "H -1.36 0.91 -2.30", "O 2.05 -4.42 -5.40", "O 0.06 -6.27 -5.82", "O -1.20 -1.18 -5.09", "Hf -2.53 -3.01 -5.34", "H -1.97 -3.54 -2.64", "O 1.34 -0.70 -4.50", "O -1.51 0.37 -3.12", "O 1.00 -3.14 -3.20", "Hf -0.38 -2.39 -7.59", "O -1.09 -6.29 -3.70", "H 1.81 -7.01 -3.21", "O -1.48 -3.31 -3.43", "O 2.03 -6.18 -3.65", "H -1.81 -6.09 -3.09", "O -3.63 -1.37 -4.53", "H 1.16 -1.14 -5.38", "O 2.85 0.90 -3.05", "H 3.62 1.27 -2.63", "O -0.14 -4.26 -8.32", "O -2.36 -2.24 -7.25", "H 1.93 -2.95 -3.35", "O 1.37 -1.97 -6.78"]}, "run_times": ["the ground state of a slab in VASP, in PBEsol and then r²SCAN and then HSE06, with its answer to a field (143 atoms): 3,873 s on 16 vCPUs (AMD EPYC).", "a core hole of a slab in VASP, in PBEsol and then r²SCAN and then HSE06, 10 runs (143 atoms): 1,597 to 2,820 s each on 16 vCPUs (AMD EPYC, Intel Xeon)."]}